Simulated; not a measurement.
{"property": "core-level binding energies and their shifts (XPS)", "surface": "bare Co(0001)", "species": "AlEt3 (triethylaluminium), adsorbed whole. Its Al is bonded to 3 Co of the surface; 1 of its C is bonded to 2 Co of the surface; 1 of its H is bonded to 1 Co of the surface.", "structure_from": "r²SCAN+rVV10 in our DFT code relaxed it, after a search with a learned potential. It's the lowest structure found in which the adsorbate stays whole, but the search also met a lower product of a reaction. In that functional it lies at -1.96 eV from the clean slab and the free adsorbate.", "series": ["Core levels after adsorption of compounds of Al on bare Co(0001), changing the ligands", "Core levels after adsorption of AlEt3 on the close-packed faces of bare metals, changing the metal", "Core levels after adsorption of AlEt3 on the metals, nitrides and oxides that meet in selective deposition, changing the surface"], "slab": "The slab was cut from the bulk crystal, with 4 atomic layers. The lowest 2 are held at the bulk's places. Here its cell has 64 Co, Al, 6 C and 15 H in all, on 0.84 nm², which makes 1.19 of the added species per nm².", "definition": "A binding energy is the energy that takes one electron out of that atom's core shell, with the other electrons relaxed and the nuclei held, as in the main line of an X-ray photoelectron spectrum (XPS). It counts from the Fermi level. For a shift from a gas, the clean face's work function is added. A shift is this line less the other, so that a positive one is a higher binding energy. Its initial-state part is the change in the depth of the shell's Kohn–Sham level without a hole, and its final-state part is the rest, which is negative where the hole is better screened. Satellites, multiplets and vibrations are left out.", "method": "Plane-wave PAW DFT in VASP 6.6.1, in r²SCAN, RPBE and PBEsol, all on that one structure, with a cutoff of 450 eV, real-space projectors, Gaussian smearing of 0.15 eV, a shifted 3×3 mesh, and the Coulomb kernel cut off across the vacuum. The PAW files are Co, Al_GW, C and H. Each energy is the difference of two self-consistent total energies, with and without the hole (ΔSCF). The hole is spherical and has no spin, and the rest of the core is frozen. The runs are spin-polarised, with a free moment. The electron goes to the Fermi level. Our own classical correction, for a charge and its mirror image with the calculated dipole, takes out the repulsion of the hole's periodic images. Charges are Bader's, from critic2, and count the hole's own. They're only a rough guide to a shift, since a hole makes its atom's basin swell, and the border between two atoms of one element moves easily. So a species' gain of Bader electrons overstates what the hole draws from the slab, most of all where its atom is bonded to the surface. A bond here is a distance within about 0.4 Å of the sum of two covalent radii.", "scale": "The calculation gives only differences, so each functional is made to match one measured line of each element, which no shift depends on: Al 2p3/2 at 72.7 eV from the Fermi level in aluminium (as given by Preobrajenski et al., 2021); C 1s at 290.84 eV in CH4 gas (as given by Wang and Chong, 2025); Co 2p3/2 at 778.06 eV from the Fermi level in CoTe₂ (as given by Shelke et al., 2025).", "known_errors": "Our lab check was on faces of metals, clean and with atoms or small molecules. r²SCAN missed 19 measured shifts of the substrate's own top atoms by 0.07 eV on average, or 20% of their mean size (RPBE by 0.06 eV and PBEsol by 0.06 eV), and by 0.1 at most, and had the right sign in 15 of the 15 of 0.2 eV or more. It missed 34 binding energies by 0.20 eV on average, or 0.05% (RPBE by 0.26 eV and PBEsol by 0.27 eV), and by 0.7 at most. In a change of those from one species or surface to another it missed by 0.29 eV, or 23% of the changes' mean size. That met our own marks. It had no case like this one, with such a species on this sort of substrate, so these values' errors may be larger. The scale of Al and Co is set in a metallic crystal, and carries over to other materials less well. On such scales r²SCAN's binding energies of gases were off from measurements by -0.1 to +0.1 eV for Sn, -1.2 to -0.3 eV for Ti, -1.1 to -0.3 eV for Cr, +0.3 to +0.4 eV for Fe and +0.2 to +0.9 eV for Co (at most 0.3%), and no other element was tested. A distance between such a line and another element's has that error too, and shifts between like compounds should be surer. On the molecules by which we chose the PAW files, r²SCAN's shifts differed on average from those of all-electron PySCF, whose whole core relaxes, by 0.15 eV for Al (6%; 6 molecules; 0.09 eV in the final-state part alone), 0.05 eV for C (1%; 10 molecules; 0.03 eV in the final-state part alone) and 0.04 eV for Co (5%; 2 molecules; 0.17 eV in the final-state part alone). In tests on Al, Cu or Ru, a line moved by 0.02 eV on average and 0.07 at most with the holes twice as far apart, at the same coverage (6 holes, in PBEsol); by 0.01 eV on average and 0.02 at most with a finer k-mesh (6 holes, in PBEsol); by 0.04 eV on average and 0.14 at most with a cutoff of 600 eV and exact projectors (6 holes, in r²SCAN). At the top of a tall species the holes' distance moved one by 0.11 eV. No thicker slab of a metal was tested. No shift of a surface species from a free molecule was checked against measurements, and such a one also has the error of the face's vacuum level. The lines are for this coverage, and include the field of the species in the other cells. In three PBEsol tests outside metals, a quarter of the coverage moved a line by 0.14 to 0.37 eV, or 14 to 27% of the species' change to the vacuum level. A line also depends on its structure: bonds 0.02 Å shorter moved one molecule's Hf 4f by 0.22 eV.", "doubts_on_the_structure": ["It counts as whole, but has 1 Al–C bond stretched by over 18%, and so has gone part of the way to a reaction."], "substrate": {"about": "Its own lines are of a hole in a supercell of 36 atoms of the bulk crystal, at the slab's calculated lattice. The scales' crystals have lattices of their own, so even a pure metal's line can differ a little from the one that sets its scale.", "binding_energy_eV": {"Co 2p3/2": {"r²SCAN": 778.42, "RPBE": 778.29, "PBEsol": 778.35}}, "clean_face's_work_function_eV": {"r²SCAN": 5.01, "RPBE": 4.78, "PBEsol": 5.1}, "work_function_with_the_species_in_r²SCAN_eV": 4.16}, "lines": [{"line": "Al 2p3/2", "atom": "Al1", "which_is": "Al in AlEt3, bonded to 2 C, and to 3 Co of the surface", "atoms_like_it_with_itself": 1, "bond_lengths_ang": {"C": [1.98, 2.03], "surface Co": [2.45, 2.5, 2.52]}, "height_over_the_clean_face's_outermost_heavy_atom_ang": 2.1, "binding_energy_eV": {"r²SCAN": 72.38, "RPBE": 72.4, "PBEsol": 72.34}, "shifts": [{"from": "free AlEt3's Al bonded to 3 C", "eV": {"r²SCAN": -1.5, "RPBE": -1.66, "PBEsol": -1.44}, "initial-state_part_in_r²SCAN_eV": 1.31, "final-state_part_in_r²SCAN_eV": -2.81}], "in_r²SCAN": {"bader_charge_without_and_with_the_hole_e": [2.1, 1.39], "species'_gain_of_bader_electrons_with_the_hole": 1.36, "correction_for_the_hole's_images_already_included_eV": -0.02}}, {"line": "C 1s", "atom": "C2", "which_is": "C in AlEt3, bonded to 2 H and C, and to 2 Co of the surface", "atoms_like_it_with_itself": 1, "bond_lengths_ang": {"H": [1.11, 1.14], "C": [1.53], "surface Co": [2.12, 2.36]}, "height_over_the_clean_face's_outermost_heavy_atom_ang": 2.0, "binding_energy_eV": {"r²SCAN": 284.11, "RPBE": 284.19, "PBEsol": 284.28}, "shifts": [{"from": "free AlEt3's C bonded to 2 H, C and Al", "eV": {"r²SCAN": -0.24, "RPBE": -0.36, "PBEsol": -0.1}, "initial-state_part_in_r²SCAN_eV": 2.79, "final-state_part_in_r²SCAN_eV": -3.03}], "in_r²SCAN": {"bader_charge_without_and_with_the_hole_e": [-0.42, -1.13], "species'_gain_of_bader_electrons_with_the_hole": 0.71, "correction_for_the_hole's_images_already_included_eV": -0.01}}, {"line": "C 1s", "atom": "C3", "which_is": "C in AlEt3, bonded to 2 H, C and Al", "atoms_like_it_with_itself": 1, "bond_lengths_ang": {"H": [1.09, 1.1], "C": [1.53], "Al": [1.98]}, "height_over_the_clean_face's_outermost_heavy_atom_ang": 3.6, "binding_energy_eV": {"r²SCAN": 283.36, "RPBE": 283.43, "PBEsol": 283.46}, "shifts": [{"from": "free AlEt3's C bonded to 2 H, C and Al", "eV": {"r²SCAN": -0.99, "RPBE": -1.12, "PBEsol": -0.92}, "initial-state_part_in_r²SCAN_eV": 0.94, "final-state_part_in_r²SCAN_eV": -1.93}], "in_r²SCAN": {"bader_charge_without_and_with_the_hole_e": [-0.65, -1.3], "species'_gain_of_bader_electrons_with_the_hole": 0.58, "correction_for_the_hole's_images_already_included_eV": -0.15}}, {"line": "C 1s", "atom": "C4", "which_is": "C in AlEt3, bonded to 2 H, C and Al", "atoms_like_it_with_itself": 1, "bond_lengths_ang": {"H": [1.1, 1.11], "C": [1.53], "Al": [2.03]}, "height_over_the_clean_face's_outermost_heavy_atom_ang": 2.6, "binding_energy_eV": {"r²SCAN": 283.18, "RPBE": 283.23, "PBEsol": 283.28}, "shifts": [{"from": "free AlEt3's C bonded to 2 H, C and Al", "eV": {"r²SCAN": -1.17, "RPBE": -1.32, "PBEsol": -1.1}, "initial-state_part_in_r²SCAN_eV": 1.5, "final-state_part_in_r²SCAN_eV": -2.67}], "in_r²SCAN": {"bader_charge_without_and_with_the_hole_e": [-0.65, -1.3], "species'_gain_of_bader_electrons_with_the_hole": 0.59, "correction_for_the_hole's_images_already_included_eV": -0.04}}, {"line": "C 1s", "atom": "C5", "which_is": "C in AlEt3, bonded to 3 H and C", "atoms_like_it_with_itself": 1, "bond_lengths_ang": {"H": [1.09, 1.1, 1.11], "C": [1.53]}, "height_over_the_clean_face's_outermost_heavy_atom_ang": 2.7, "binding_energy_eV": {"r²SCAN": 284.35, "RPBE": 284.35, "PBEsol": 284.3}, "shifts": [{"from": "free AlEt3's C bonded to 3 H and C", "eV": {"r²SCAN": -0.98, "RPBE": -1.17, "PBEsol": -0.96}, "initial-state_part_in_r²SCAN_eV": 1.55, "final-state_part_in_r²SCAN_eV": -2.53}], "in_r²SCAN": {"bader_charge_without_and_with_the_hole_e": [-0.06, -1.12], "species'_gain_of_bader_electrons_with_the_hole": 0.55, "correction_for_the_hole's_images_already_included_eV": -0.04}}, {"line": "C 1s", "atom": "C6", "which_is": "C in AlEt3, bonded to 3 H and C", "atoms_like_it_with_itself": 1, "bond_lengths_ang": {"H": [1.09, 1.09, 1.1], "C": [1.53]}, "height_over_the_clean_face's_outermost_heavy_atom_ang": 3.8, "doubt": "With a hole in every cell the work function is under 2 eV, so the species probably draws too many electrons. In one such test, putting the holes twice as far apart cut those by 30%, and the line by 0.11 eV.", "binding_energy_eV": {"r²SCAN": 284.42, "RPBE": 284.48, "PBEsol": 284.41}, "shifts": [{"from": "free AlEt3's C bonded to 3 H and C", "eV": {"r²SCAN": -0.91, "RPBE": -1.03, "PBEsol": -0.86}, "initial-state_part_in_r²SCAN_eV": 0.85, "final-state_part_in_r²SCAN_eV": -1.76}], "in_r²SCAN": {"bader_charge_without_and_with_the_hole_e": [0.01, -1.09], "species'_gain_of_bader_electrons_with_the_hole": 0.5, "correction_for_the_hole's_images_already_included_eV": -0.19}}, {"line": "C 1s", "atom": "C7", "which_is": "C in AlEt3, bonded to 3 H and C", "atoms_like_it_with_itself": 1, "bond_lengths_ang": {"H": [1.09, 1.09, 1.1], "C": [1.53]}, "height_over_the_clean_face's_outermost_heavy_atom_ang": 3.4, "binding_energy_eV": {"r²SCAN": 284.5, "RPBE": 284.52, "PBEsol": 284.45}, "shifts": [{"from": "free AlEt3's C bonded to 3 H and C", "eV": {"r²SCAN": -0.84, "RPBE": -1.0, "PBEsol": -0.81}, "initial-state_part_in_r²SCAN_eV": 1.22, "final-state_part_in_r²SCAN_eV": -2.06}], "in_r²SCAN": {"bader_charge_without_and_with_the_hole_e": [0.04, -1.07], "species'_gain_of_bader_electrons_with_the_hole": 0.52, "correction_for_the_hole's_images_already_included_eV": -0.11}}, {"line": "Co 2p3/2", "atom": "Co8", "which_is": "surface Co bonded to 9 Co, and to C and Al of the species", "atoms_like_it_with_itself": 1, "bond_lengths_ang": {"Co": "2.42 to 2.54", "species C": [2.12], "species Al": [2.45]}, "height_over_the_clean_face's_outermost_heavy_atom_ang": 0.1, "doubt": "The atom has a moment, so its measured line is split by the hole's spin, and this is only about the mean of those parts.", "binding_energy_eV": {"r²SCAN": 778.4, "RPBE": 778.29, "PBEsol": 778.33}, "shifts": [{"from": "the substrate's own line", "eV": {"r²SCAN": -0.01, "RPBE": 0.0, "PBEsol": -0.02}, "initial-state_part_in_r²SCAN_eV": -0.16, "final-state_part_in_r²SCAN_eV": 0.15}], "in_r²SCAN": {"bader_charge_without_and_with_the_hole_e": [-0.21, -0.21], "moment_without_and_with_the_hole_muB": [1.52, 0.36], "correction_for_the_hole's_images_already_included_eV": 0.0}}, {"line": "Co 2p3/2", "atom": "Co9", "which_is": "surface Co bonded to H and 9 Co, and to C of the species", "atoms_like_it_with_itself": 1, "bond_lengths_ang": {"H": [1.86], "Co": "2.42 to 2.52", "species C": [2.36]}, "height_over_the_clean_face's_outermost_heavy_atom_ang": 0.1, "doubt": "The atom has a moment, so its measured line is split by the hole's spin, and this is only about the mean of those parts.", "binding_energy_eV": {"r²SCAN": 778.32, "RPBE": 778.14, "PBEsol": 778.19}, "shifts": [{"from": "the substrate's own line", "eV": {"r²SCAN": -0.1, "RPBE": -0.15, "PBEsol": -0.16}, "initial-state_part_in_r²SCAN_eV": -0.16, "final-state_part_in_r²SCAN_eV": 0.06}], "in_r²SCAN": {"bader_charge_without_and_with_the_hole_e": [0.07, -0.04], "moment_without_and_with_the_hole_muB": [1.8, 0.5], "correction_for_the_hole's_images_already_included_eV": 0.0}}, {"line": "Co 2p3/2", "atom": "Co10", "which_is": "surface Co bonded to 9 Co, and to Al of the species", "atoms_like_it_with_itself": 2, "bond_lengths_ang": {"Co": "2.45 to 2.54", "species Al": [2.5]}, "height_over_the_clean_face's_outermost_heavy_atom_ang": 0.1, "doubt": "The atom has a moment, so its measured line is split by the hole's spin, and this is only about the mean of those parts.", "binding_energy_eV": {"r²SCAN": 778.34, "RPBE": 778.16, "PBEsol": 778.21}, "shifts": [{"from": "the substrate's own line", "eV": {"r²SCAN": -0.08, "RPBE": -0.13, "PBEsol": -0.14}, "initial-state_part_in_r²SCAN_eV": -0.15, "final-state_part_in_r²SCAN_eV": 0.07}], "in_r²SCAN": {"bader_charge_without_and_with_the_hole_e": [-0.04, -0.1], "moment_without_and_with_the_hole_muB": [1.78, 0.48], "range_of_the_like_atoms'_initial-state_shifts_from_this_one_eV": [0.0, 0.06], "correction_for_the_hole's_images_already_included_eV": 0.0}}], "agreement_of_the_functionals": {"shifts_whose_sign_they_agree_on": 6, "shifts_whose_sign_they_disagree_on": 0, "other_shifts_within_0.1_eV_of_zero_in_one_or_more": 4, "their_mean_span": "0.16 eV, or 24% of the shifts' mean size"}, "clean_face's_top_atoms'_binding_energies_in_r²SCAN_eV": ["Co bonded to 9 Co, 0.0 Å deep: 778.28", "Co bonded to 12 Co, 1.9 Å deep: 778.47"], "structure": {"about": "In Å, with z along the outward normal. The atoms with lines are numbered, and the rest of the species and the slab's nearest atoms follow.", "cell_ang": [[9.853, 0.0, 0.0], [-4.927, 8.533, 0.0], [0.0, 0.0, 21.0]], "atoms": ["Al1 0.00 0.00 0.00", "C2 1.91 1.58 -0.12", "C3 0.52 -1.23 1.46", "C4 -1.58 1.15 0.55", "C5 3.09 0.91 0.59", "C6 -0.57 -2.27 1.73", "C7 -1.21 2.42 1.32", "Co8 1.23 0.79 -1.96", "Co9 2.38 2.92 -2.01", "Co10 -1.32 0.80 -1.97", "H -2.10 2.91 1.74", "H -0.54 2.20 2.16", "H -0.72 3.15 0.68", "H -2.37 1.42 -0.19", "H -2.11 0.43 1.19", "H 4.02 0.93 -0.02", "H 3.35 1.45 1.51", "H 2.89 -0.13 0.84", "H 1.11 1.73 0.63", "H 2.16 2.69 -0.18", "H -1.54 -1.81 1.96", "H -0.73 -2.92 0.86", "H -0.32 -2.92 2.58", "H 1.45 -1.75 1.22", "H 0.71 -0.64 2.37", "Co 3.68 0.76 -2.09", "Co 2.40 1.50 -3.98", "Co 1.18 3.63 -4.02", "Co -3.76 0.78 -2.14", "Co -2.51 1.49 -4.01", "Co -0.06 1.47 -3.98", "Co 3.62 3.63 -4.01", "Co 2.40 -1.36 -2.11", "Co -0.07 2.94 -2.13", "Co 1.18 5.06 -2.11", "Co -2.53 2.94 -2.13", "Co -2.50 -1.36 -2.10", "Co -1.29 -0.62 -4.01", "Co 3.65 5.05 -2.10", "Co 1.18 -0.62 -4.02", "Co -0.04 -1.35 -2.13", "Co 4.87 2.93 -2.12", "Co -4.97 -1.36 -2.12", "Co -1.29 5.06 -2.11", "Co 3.64 -0.63 -4.03", "Co -4.99 1.50 -4.04", "Co 2.40 5.77 -4.03", "Co -1.29 3.63 -4.04", "Co -3.75 -0.64 -4.04"]}, "run_times": ["the ground state of a slab in VASP, in PBEsol and then RPBE and then r²SCAN (86 atoms): 4,960 s on 16 vCPUs (Intel Xeon).", "a core hole of a slab in VASP, in PBEsol and then RPBE and then r²SCAN, 10 runs (86 atoms): 4,348 to 10,974 s each on 16 vCPUs (AMD EPYC, Intel Xeon)."]}